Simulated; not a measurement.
{"formula": "K5TcO4F2", "space_group": "Amm2", "property": "altermagnetism and spin splitting", "method": {"name": "r²SCAN", "program": "dft", "known_error": "Its classing of a given order agreed with a second analysis for all 137 antiferromagnets in our tests, so it is as sure as the calculated order and structure."}, "notes": ["These values belong to the calculated collinear order, which may well not be the real one, and another order would have others.", "In the calculated order, spins are opposed in half of the Tc–Tc pairs at 5.79 Å and in all at 6.28 Å. The real crystal's pattern can be another.", "The remaining notes are on the crystal's structure and ground state.", "r²SCAN can choose the wrong magnetic order, or give one to a crystal that really has none."], "caution": "The crystal's structure or ground state is in some doubt; see the notes after the results.", "values": {"is_altermagnet": false, "largest_spin_moment_within_a_sphere_μB": 0.9}, "structure": {"cell": {"a": 7.675, "b": 9.726, "c": 6.283}, "sites": [["K", "2a", 0, 0, 0], ["K", "8f", 0.2589, 0.1879, 0.4878], ["Tc", "2b", 0.5, 0, -0.005], ["O", "4c", 0.3071, 0, 0.1664], ["O", "4e", 0.5, 0.1481, 0.8133], ["F", "4d", 0, 0.2119, 0.7507]], "relaxed_in": "r²SCAN", "starting_structure": "a calculated one from the Alexandria database"}, "ground_state": {"method": "r²SCAN", "program": "dft", "energy_above_hull_meV_per_atom": 5, "magnetic_order": "antiferromagnetic"}, "notes_on_the_results": {"notes": ["It isn't an altermagnet, since a translation takes one spin's atoms to the other's, which makes the two spins' bands the same at every k-point. None of the orders that were searched is one.", "The remaining notes are on the crystal's structure and ground state.", "Without a U, the gap in r²SCAN of a compound with moments on an open d shell can be several times too narrow."]}}